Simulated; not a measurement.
{"formula": "La2PS", "space_group": "Pmmn", "property": "relaxed structure and formation energy", "method": {"name": "r²SCAN+rVV10", "program": "dft"}, "notes": ["A learned potential took the relaxation's first steps, and DFT finished it. No distortion of lower symmetry was looked for, except any that an order of spins or orbitals brings, so the crystal may be unstable against one.", "The hull is built from a list of measured and predicted phases of these elements, in the same method. Most of those were relaxed by a learned potential and then loosely by DFT, which in a few left the potential's cell as it was.", "The states at the Fermi level are averaged over about 0.1 eV.", "A label such as La1 counts that element's sites, in the structure's order.", "The formation energy is relative to double hcp La, black P (measured enthalpies usually start from red P or else from white P, which lies higher) and orthorhombic S₈."], "structure": {"origin_choice": 2, "cell": {"a": 4.217, "b": 5.955, "c": 8.429}, "sites": [["La", "2a", 0.25, 0.25, 0.1203], ["La", "2a", 0.25, 0.25, 0.6297], ["P", "2b", 0.25, 0.75, 0.1289], ["S", "2b", 0.25, 0.75, 0.623]], "relaxed_in": "r²SCAN+rVV10", "before_relaxation": {"source": "a calculated one from the Alexandria database", "space_group": "Pmmn", "origin_choice": 2, "cell": {"a": 4.222, "b": 5.962, "c": 8.437}, "sites": [["La", "2a", 0.25, 0.25, 0.1202], ["La", "2a", 0.25, 0.25, 0.63], ["P", "2b", 0.25, 0.75, 0.1285], ["S", "2b", 0.25, 0.75, 0.6228]]}}, "values": {"formation_energy_eV_per_atom": -2.195, "energy_above_hull_meV_per_atom": 0, "cohesive_energy_eV_per_atom": 5.97, "band_gap_eV": 0.0, "states_at_fermi_level_per_eV_per_atom": 0.36, "unenhanced_sommerfeld_coefficient_mJ_per_K2_per_mol_of_atoms": 0.84, "density_g_per_cm3": 5.35, "volume_Å3_per_atom": 26.46, "magnetic_order": "none", "dimensions_of_bonding": 3, "is_polar": false, "nearest_neighbours_Å": {"La–P": 2.93, "La–S": 2.98}, "neighbours": {"La1": "4 P at 2.98 Å and 2 S at 3.02 Å [LaP₄S₂ octahedron]", "La2": "2 P at 2.93 Å and 4 S (2 at 2.98 and 2 at 3.00 Å) [LaP₂S₄ octahedron]", "P": "6 La (2 at 2.93 and 4 at 2.98 Å)", "S": "6 La (2 at 2.98, 2 at 3.00 and 2 at 3.02 Å)"}, "lowest_mixture_of_other_formulas": [{"formula": "La3P2S", "space_group": "Immm", "share_of_atoms": 0.5, "formation_energy_eV_per_atom": -2.094, "structure_is_from": "Alexandria"}, {"formula": "La3PS2", "space_group": "Immm", "share_of_atoms": 0.5, "formation_energy_eV_per_atom": -2.296, "structure_is_from": "Alexandria"}], "energy_above_that_mixture_meV_per_atom": 0}, "notes_on_the_results": {"notes": ["Through its 4 P and 2 S, La1 shares edges with 12 La, and corners with 6 La (La–P/S–La 177 to 180°). Through its 2 P and 4 S, La2 shares edges with 12 La, and corners with 6 La (La–P/S–La 178 to 180°).", "Another structure of this formula, one built by analogy with a form of Y₂PS, in space group R-3m, lies 3 meV per atom below the crystal, which counts as a tie, and has nearly the same volume.", "No lower state came from starting with parallel spins."], "on_the_method": {"known_error": "On compounds with a large volume per atom in our tests, it missed measured formation enthalpies by 0.06 eV per atom and volumes by 1.7% on average. Its competing phases and elements may have used any of our builds. Put on one zero, their energies agreed within 0.13 meV per atom in nine of ten, but about one magnetic run in fifty ended in another state."}}, "run_times": {"relaxation_and_ground_state": ["The learned potential PET-MAD, first guess at the structure, which DFT may not use (8 atoms): 9 s on 4 vCPUs (AMD EPYC).", "r²SCAN+rVV10 single point, 5 runs (8 atoms): from 9 s (144 k-points, light settings) to 16 s (420 k-points) on 4 vCPUs (AMD EPYC), summing to 62 s.", "r²SCAN+rVV10 relaxation (8 atoms, 200 k-points, 4 steps): 9 s on 16 vCPUs (AMD EPYC).", "r²SCAN+rVV10 single point with band energies (8 atoms, 210 k-points, bands at 204 k-points): 9 s on 16 vCPUs (AMD EPYC).", "Together these used 9.5 vCPU-minutes."]}}